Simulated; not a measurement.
{"formula": "MgMoO4", "space_group": "C2/m", "property": "point defect", "of": {"defect": "Mo on Mg's site", "site": ["Mg", "4i", 0.201, 0, 0.3579]}, "method": {"name": "HSE06 supercell at one k-point, with the atoms held where r²SCAN left them after a search in PBEsol, and corrected for its size", "program": "VASP 6.6.1, with our DFT code for the band gap and the permittivities, and pydefect 0.10.1 for the correction", "known_error": "This sort of defect wasn't checked systematically, but donors' levels deeper than 0.1 eV were 0.3 eV from measured ones on average, and anion vacancies' 0.5 eV."}, "notes": ["Where Mo has a partly filled d or f shell, its levels are less sure, since its structures and spins are r²SCAN's, and a hybrid too can misplace such a shell.", "Each charge's spin was chosen in PBEsol, at a k-point that splits degenerate levels, so a higher one may be the true one. Only the nearest neighbours are listed, so longer bonds may be left out.", "The remaining notes are on the crystal's structure and ground state.", "In a wide-gap oxide of Ti, V, Nb, Ta, Mo or W, the gap in r²SCAN is typically 0 to 15% below the measured edge of absorption, by our tests."], "caution": "Some of these results are doubtful; see the notes after them.", "values": {"host_band_gap_eV": 5.2, "stable_charges": [4, 3, 2, 1, 0, -1], "further_charges_may_be_stable": true, "transition_levels": [{"charges": "+4/+3", "above_valence_band_eV": 0.32, "below_conduction_band_eV": 4.88}, {"charges": "+3/+2", "above_valence_band_eV": 1.07, "below_conduction_band_eV": 4.13}, {"charges": "+2/+1", "above_valence_band_eV": 2.22, "below_conduction_band_eV": 2.98}, {"charges": "+1/0", "above_valence_band_eV": 4.49, "below_conduction_band_eV": 0.71}, {"charges": "0/-1", "above_valence_band_eV": 4.97, "below_conduction_band_eV": 0.23}]}, "structure": {"cell": {"a": 10.289, "b": 9.276, "c": 7.042, "beta": 107.12}, "sites": [["Mg", "4g", 0, 0.1793, 0], ["Mg", "4i", 0.201, 0, 0.3579], ["Mo", "4h", 0, 0.2496, 0.5], ["Mo", "4i", 0.2697, 0, 0.905], ["O", "4i", 0.1407, 0, 0.0392], ["O", "4i", 0.1995, 0, 0.6453], ["O", "8j", 0.0417, 0.1527, 0.3037], ["O", "8j", 0.1343, 0.3441, 0.0282], ["O", "8j", 0.1419, 0.3555, 0.6084]], "relaxed_in": "r²SCAN", "starting_structure": "a measured one from the Crystallography Open Database"}, "ground_state": {"method": "r²SCAN", "program": "our DFT code", "energy_above_hull_meV_per_atom": 0, "magnetic_order": "none"}, "notes_on_the_results": {"notes": ["Charges from +4 to −2 were calculated, in a supercell of 96 atoms whose images lie 10.6 Å apart. There, at one mean-value k-point, away from Γ, VASP relaxed 27 defect structures with PBEsol, and then, with r²SCAN, the best at each charge that the defect held. A relaxation stops, often at its first step in the second functional, once it is predicted to gain under 4 meV more in the first or 8 meV in the second, and that gain is counted. One that runs out of steps may have up to 50 meV left. The size correction (after Kumagai and Oba) uses a static permittivity of 6.8 to 7.3 by axis. Of two sites it is on the one that is lowest at a charge of +4, by 0.01 eV in PBEsol. Its other charges were started only there, and on another site its levels may differ.", "VASP then ran HSE06 on seven of the defect's structures and on the perfect cell, with the atoms held. Those are the states that were stable in r²SCAN or might become so, and the hybrid hasn't tested any other charge. The valence-band top is the perfect cell's highest level, moved by r²SCAN's step from its k-point to the true top, and the gap of 5.2 eV is HSE06's by our DFT code.", "As the Fermi level rises through the gap, the defect's charge seems to go from +4 to +3, then +2, then +1, then 0, then −1. (+4/+3) lies 0.32 eV above the valence-band top and 4.88 eV below the conduction-band bottom. (+3/+2) lies 1.07 eV above the valence-band top and 4.13 eV below the conduction-band bottom. (+2/+1) lies 2.22 eV above the valence-band top and 2.98 eV below the conduction-band bottom. (+1/0) lies 4.49 eV above the valence-band top and 0.71 eV below the conduction-band bottom. (0/−1) lies 4.97 eV above the valence-band top and 0.23 eV below the conduction-band bottom.", "Counting from the valence-band top, the study from r²SCAN's energies, in the same gap, has (+4/+3) at 0.55 eV; (+3/+2) at 1.24 eV; (+2/+1) at 2.23 eV; (+1/0) at 4.20 eV; (0/−1) at 4.77 eV.", "At a charge of +4, it has 6 O at 1.87 to 1.96 Å, where Mg had 6 O at 2.03 to 2.14 Å. At a charge of +3, with one unpaired electron and 81% of the atoms' spin on one Mo, it has 6 O at 1.91 to 2.04 Å, where Mg had 6 O at 2.03 to 2.14 Å. At a charge of +2, with two unpaired electrons and 85% of the atoms' spin on one Mo, it has 6 O at 1.98 to 2.11 Å, where Mg had 6 O at 2.03 to 2.14 Å. At a charge of +1, with three unpaired electrons and 82% of the atoms' spin on one Mo, it has 6 O at 2.02 to 2.13 Å, where Mg had 6 O at 2.03 to 2.14 Å. At a charge of 0, with two unpaired electrons and 80% of the atoms' spin on one Mo, it has 6 O at 2.00 to 2.16 Å, where Mg had 6 O at 2.03 to 2.14 Å.", "At a charge of −1, HSE06 leaves a force of 1.4 eV/Å, net of any in the perfect cell, on an atom, so that state might gain up to some tenths of an eV by relaxing.", "The study in r²SCAN has these doubts, which the hybrid hasn't tested. A separate search, for the crystal's doping limits, found this defect lower, with a formation energy at the valence-band top of −5.84 eV at a charge of +3, though perhaps on another site. So a stable charge or a level may be missing or wrong here.", "In the study in r²SCAN, the last hole at a charge of +4 is bound hardly more deeply, if at all, than one that traps itself in the perfect crystal, which gains 0.75 eV with its self-interaction avoided. So it may belong or pass to the host, and that charge may not be stable. In the study in r²SCAN, the last electron at a charge of −1 is bound hardly more deeply, if at all, than one that traps itself in the perfect crystal, which gains 0.89 eV with its self-interaction avoided. So it may belong or pass to the host, and that charge may not be stable. In such a compound of Mo, HSE06's gap may be too wide as well as too narrow, and the levels' depths err with it."]}, "run_times": {"this_property": ["Our DFT code, r²SCAN single point (24 atoms, 36 k-points): 21 s on 4 vCPUs (Intel Xeon Platinum 8259CL).", "Our DFT code, HSE06 single point with band energies (24 atoms, 18 k-points, bands at 5 k-points): 87 s on 16 vCPUs (AMD EPYC).", "Our DFT code, r²SCAN single point with band energies (24 atoms, 75 k-points, bands at 4 k-points): 7 s on 16 vCPUs (AMD EPYC).", "Our DFT code, r²SCAN DFPT Γ-point phonons, permittivity and Born charges with their ground state (24 atoms, 36 k-points, further k-points of its own for the field's response): 3.5 min on 4 vCPUs (Intel Xeon Platinum 8375C).", "pydefect, finite-size charge corrections, 32 runs: 2 to 4 s each on 4 vCPUs, summing to 68 s.", "Its runs, timed or not, include those on the perfect crystal, and the semilocal search for the defect's structures."]}}